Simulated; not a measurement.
{"formula": "KBrO3", "space_group": "R3m", "property": "dielectric response", "method": {"name": "r²SCAN perturbation theory, at 0 K", "program": "dft", "known_error": "In our tests against measurements, in r²SCAN, electronic permittivities of main-group and closed-shell compounds were typically 4% too high (65 crystals), and static ones under 20 were 4% off (85, mostly measured at room temperature)."}, "notes": ["The indices and the reflectance, at normal incidence, hold well below the gap and above the vibrations, and the polarisability is by Clausius and Mossotti's relation. A single permittivity is a mean over directions, and the single index and the reflectance follow from the mean electronic permittivity. The principal indices are listed lowest first, and the birefringence is their spread.", "Tensors have x along a and y in the plane of a and b, and a Born tensor is that of the atom at its site's listed position, with a row for each direction of the field.", "The listed frequencies are harmonic, at Γ and transverse, with each degenerate set given once. Stability away from Γ wasn't calculated.", "The static permittivity is for a cell that keeps its shape, so it leaves out any part from a piezoelectric strain.", "The remaining notes are on the crystal's structure and ground state.", "The gap in r²SCAN is typically 20 to 30% too narrow, by our tests."], "structure": {"cell": {"a": 5.955, "c": 8.268}, "sites": [["K", "3a", 0, 0, 0], ["Br", "3a", 0, 0, 0.4918], ["O", "9b", 0.1468, 0.8532, 0.4081]], "relaxed_in": "r²SCAN", "starting_structure": "a measured one from the Crystallography Open Database"}, "values": {"static_permittivity": 6.27, "electronic_permittivity": 2.76, "ionic_permittivity": 3.52, "refractive_index": 1.66, "principal_refractive_indices": [1.57, 1.703, 1.703], "birefringence": 0.133, "reflectance_below_the_gap": 0.062, "electronic_polarisability_Å3_per_formula_unit": 7.46, "static_permittivity_tensor": [[6.68, 0, 0], [0, 6.68, 0], [0, 0, 5.46]], "electronic_permittivity_tensor": [[2.9, 0, 0], [0, 2.9, 0], [0, 0, 2.47]], "born_charges_e": [{"site": "K", "mean": 1.21, "tensor": [[1.25, 0, 0], [0, 1.25, 0], [0, 0, 1.14]]}, {"site": "Br", "mean": 2.62, "tensor": [[3.1, 0, 0], [0, 3.1, 0], [0, 0, 1.65]]}, {"site": "O", "mean": -1.28, "tensor": [[-1.76, 0.53, 0.64], [0.53, -1.15, -0.37], [0.13, -0.07, -0.93]]}], "infrared_active_frequencies_cm-1": [98, 112, 165, 348, 418, 767, 800], "permittivity_that_each_adds": [0.85, 1.86, 0.15, 0.14, 0.12, 0.37, 0.02], "other_optical_frequencies_cm-1": [106], "highest_polar_longitudinal_frequency_cm-1": 840}, "measured": ["The measured refractive index is 1.678, for light polarised in the basal plane, on a powder (Swanson et al., NBS Circular 539, 1957).", "An index that is measured with visible or near-infrared light lies above its long-wavelength limit, and the more so the nearer the light is to the gap.", "Measured: refractive index 1.68 (rhombohedral, single crystal, at 589 nm, in the basal plane).", "Measured: refractive index 1.678 (trigonal, at 589 nm, in the basal plane).", "Measured: static permittivity 7.3 (298 K, at 2 MHz).", "Measured: static permittivity 7.3 (295 K, dielectric measurement at 2 MHz)."], "ground_state": {"method": "r²SCAN", "program": "dft", "energy_above_hull_meV_per_atom": 145, "magnetic_order": "none"}, "notes_on_the_results": {"notes": ["Of the 3.52 that the ions add to the mean permittivity, 1.86 comes from the vibration at 112 cm⁻¹ (kinetic energy 76% K, 13% Br and 10% O), 0.85 from that at 98 cm⁻¹ (77% K and 15% Br) and 0.37 from that at 767 cm⁻¹ (80% O and 20% Br). The polar vibrations' mean frequency, weighted by what each adds and taken over inverse squares, is 120 cm⁻¹.", "The lowest optical vibration's kinetic energy is 77% K and 15% Br, and the highest one's 89% O and 11% Br."]}, "run_times": {"this_property": ["r²SCAN DFPT Γ-point phonons, permittivity and Born charges with their ground state (5 atoms, 108 k-points, further k-points of its own for the field's response): 19 s on 4 vCPUs (AMD EPYC)."]}}